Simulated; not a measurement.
{"formula": "Ca2RhPd3Ga4", "space_group": "P-4m2", "property": "electric field gradients and quadrupole couplings", "method": {"name": "r²SCAN", "program": "our DFT code", "known_error": "In our tests on 74 crystals, 83 quadrupole couplings of various elements lay typically 10% from the measured ones, and within 25% four times in five, though small ones can be far off."}, "notes": ["The gradients are for atoms at rest. Vzz is the tensor's principal value of largest size. A coupling is the size of eQVzz/h, for the isotope's tabulated quadrupole moment Q (Stone, IAEA, INDC(NDS)-0833, 2021). A site's number counts its element's sites in the structure's order."], "caution": "Some of these results are doubtful; see the notes after them.", "structure": {"cell": {"a": 4.232, "c": 10.353}, "sites": [["Ca", "2g", 0, 0.5, 0.2451], ["Rh", "1a", 0, 0, 0], ["Pd", "1b", 0.5, 0.5, 0], ["Pd", "2g", 0, 0.5, 0.6353], ["Ga", "1c", 0.5, 0.5, 0.5], ["Ga", "1d", 0, 0, 0.5], ["Ga", "2g", 0, 0.5, 0.8752]], "relaxed_in": "r²SCAN", "starting_structure": "a calculated one from the Alexandria database"}, "values": {"sites": {"Ca": {"Vzz_1e21_V_per_m2": 0.58, "asymmetry": 0.59, "isotope": "43Ca", "quadrupole_coupling_size_MHz": 0.572, "highest_NQR_line_MHz": 0.118}, "Rh": {"Vzz_1e21_V_per_m2": 4.2, "asymmetry": 0.0}, "Pd1": {"Vzz_1e21_V_per_m2": 8.66, "asymmetry": 0.0, "isotope": "105Pd", "quadrupole_coupling_size_MHz": 138, "highest_NQR_line_MHz": 41.4}, "Pd2": {"Vzz_1e21_V_per_m2": -2.4, "asymmetry": 0.0, "isotope": "105Pd", "quadrupole_coupling_size_MHz": 38.3, "highest_NQR_line_MHz": 11.5}, "Ga1": {"Vzz_1e21_V_per_m2": -1.92, "asymmetry": 0.0, "Vzz_axis": "along c", "isotope": "69Ga", "quadrupole_coupling_size_MHz": 7.93, "highest_NQR_line_MHz": 3.97}, "Ga2": {"Vzz_1e21_V_per_m2": -2.33, "asymmetry": 0.0, "Vzz_axis": "along c", "isotope": "69Ga", "quadrupole_coupling_size_MHz": 9.62, "highest_NQR_line_MHz": 4.81}, "Ga3": {"Vzz_1e21_V_per_m2": -3.63, "asymmetry": 0.99, "isotope": "69Ga", "quadrupole_coupling_size_MHz": 15.0, "highest_NQR_line_MHz": 8.65}}}, "ground_state": {"method": "r²SCAN", "program": "our DFT code", "energy_above_hull_meV_per_atom": 7, "magnetic_order": "none"}, "notes_on_the_results": {"notes": ["By Löwdin's projections, Ga1's p orbital along the axis of Vzz holds 0.81 electrons, and the two across it 0.69 each on average; Ga2's p orbital along the axis of Vzz holds 0.81 electrons, and the two across it 0.69 each on average; Ga3's p orbital along the axis of Vzz holds 0.83 electrons, and the two across it 0.74 each on average. These counts move charge from anions to cations, so they compare only between sites with like neighbours, and to about 0.03 electron. In our tests an imbalance of under 0.2 electron followed the gradient poorly.", "The gradient at Pd1 and Pd2 is what is left of large parts that cancel. In our repeats of gradients over 0.3 × 10²¹ V/m² that passed our other checks, our DFT code's and VASP's sizes differed by over a quarter at 3 of 36 sites of Pd and 12 of 55 of Pt.", "At Ca, Rh, Pd1 and Pd2, a coarser mesh of k-points may change the gradient by up to a quarter, or by 0.04 × 10²¹ V/m² where it is small.", "Where the asymmetry is near 1, Vzz's sign and axis say little."]}, "run_times": {"this_property": ["Our DFT code, r²SCAN single point with electric field gradients (10 atoms, 2,250 k-points): 31 s on 16 vCPUs (AMD EPYC).", "Our DFT code, r²SCAN single point with electric field gradients (10 atoms, 968 k-points): 51 s on 4 vCPUs (AMD EPYC).", "Our DFT code, r²SCAN single point (10 atoms, 486 k-points): 48 s on 4 vCPUs (AMD EPYC).", "Together these used 15 vCPU-minutes."]}}